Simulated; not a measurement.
{"formula": "Li3Tl2RhO6", "space_group": "C2/m", "property": "refractive index and optical absorption", "method": {"name": "r²SCAN by independent particles, moved to HSE06's gap, without excitons, local fields, phonons or spin–orbit coupling", "program": "dft", "known_error": "In our tests on 54 crystals with direct gaps over 1.2 eV, it missed the refractive index measured below the gap by 3% on average, while Abbe numbers were about a quarter too high, and absorption near the edge was often only half the measured."}, "notes": ["If p, d or f levels of Tl form a band edge, spin–orbit coupling mixes them, which can brighten a weak or forbidden transition, though not one that parity forbids, and can shrink the spread between polarisations.", "The onsets share the error of HSE06's gap. In our tests on 13 compounds of Ru, Rh or Os without moments, to which it gave under 2.3 eV, HSE06's gap was always wider than the measured one, by 0.35 eV on average."], "caution": "Some of these results are doubtful; see the notes after them.", "values": {"refractive_index_at_long_wavelengths": 2.49, "electronic_permittivity": 6.19, "refractive_index_at_589_nm": 2.89, "refractive_index_at_589_nm_by_polarisation": {"perpendicular to the ab plane": 2.29, "along a": 3.04, "along b": 3.24}, "birefringence_at_long_wavelengths": 0.528, "birefringence_at_589_nm": 0.95, "abbe_number": null, "onset_of_direct_absorption_at_1_per_μm_eV": 2.16, "onset_above_band_gap_eV": 0.44, "onset_of_direct_absorption_at_10_per_μm_eV": 2.63, "direct_absorption_at_589_nm_per_μm": 0.44, "efficiency_of_an_ideal_solar_cell_0.5_μm_thick_by_direct_absorption_percent": 15.1}, "structure": {"cell": {"a": 5.537, "b": 10.101, "c": 5.105, "beta": 107.6}, "sites": [["Li", "2a", 0, 0, 0], ["Li", "4g", 0, 0.3769, 0], ["Tl", "4h", 0, 0.1703, 0.5], ["Rh", "2d", 0, 0.5, 0.5], ["O", "4i", 0.2629, 0, 0.7368], ["O", "8j", 0.213, 0.3556, 0.7371]], "relaxed_in": "r²SCAN", "starting_structure": "a calculated one from the Alexandria database"}, "ground_state": {"method": "r²SCAN", "program": "dft", "energy_above_hull_meV_per_atom": 13, "magnetic_order": "none"}, "notes_on_the_results": {"notes": ["Every transition is moved up by 0.90 eV, which makes the least direct gap 2.02 eV, as in HSE06. The band gap in HSE06 is 1.73 eV, and without phonons nothing is absorbed between the two.", "The transition across r²SCAN's least direct gap, at Γ, is forbidden or nearly so: its Kane energy 2|p|²/m is under 0.01 eV. The first transition at that point whose mean Kane energy is 1 eV or more lies 1.60 eV higher.", "Some polarisation reaches 1 per μm at 2.14 eV, and at 2.37 eV all of them do, a spread of 0.23 eV. The first polarisation lies along b and the last perpendicular to the ab plane, 90° apart.", "Up to 9 eV, the mean ε₂, smoothed by 0.1 eV, has peaks of 9.0 at 3.0 eV, 4.4 at 4.0 eV, 6.7 at 6.1 eV and 6.8 at 6.6 eV.", "Light of 589 nm lies above the direct gap, so the index there is the real part of a complex one, which we haven't tested and which can change fast with the wavelength. The mean index rises by 0.4682 from 656 to 486 nm, for an Abbe number of 4.0, which doesn't count, since the crystal absorbs at or near those wavelengths.", "Sunlight (AM1.5G) offers 21.7 mA/cm² above the band gap of 1.73 eV, of which a film 500 nm thick on a mirror, with no reflection at its front, absorbs 11.6 by direct transitions. With only the radiative loss of a perfect absorber with that gap, a film's efficiency would be 15.1%.", "The remaining notes are on the crystal's structure and ground state.", "In our tests on compounds of Rh, Ir, Pd, Pt or Au with oxygen or a halogen, so narrow a gap in r²SCAN was typically 45 to 65% narrower than HSE06's, which may itself be too wide."]}, "run_times": {"this_property": ["HSE06 single point with band energies (12 atoms, 135 k-points, bands at 6 k-points): 43 s on 16 vCPUs (Intel Xeon).", "r²SCAN single point with independent-particle optics (12 atoms, 240 k-points, 120-point k-mesh for the optics, 82 bands, k·p interpolation between the k-points): 51 s on 4 vCPUs (Intel Xeon).", "r²SCAN single point with independent-particle optics (12 atoms, 240 k-points, 1 k-point for the optics, 21 empty bands): 11 s on 4 vCPUs (AMD EPYC).", "Together these used 16 vCPU-minutes."]}}